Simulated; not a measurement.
{"material": "amorphous SiO₂/largely crystalline HfO₂ with an oxide layer of 75% Dy and 25% Gd", "family": "dipole layers between amorphous silica and largely crystalline hafnia", "design": {"dopant": "Gd", "codopant": "Dy", "share": 75}, "added_cations_1e14_per_cm2": {"Dy": 5.44, "Gd": 1.81}, "method": "Learned potentials made this structure. NEP89 quenched the two films, and PET-MAD relaxed them, and then, with every mass set to 25 u, melted the middle of the stack at 5000 K, held it at 3200 K for 4.5 ps, cooled it to 1400 K in 9 ps and then to 100 K, and relaxed it. r²SCAN in VASP at 420 eV (PAW, Γ point, dipole correction) then relaxed it for up to 12 steps, towards 0.12 eV/Å. Atoms tagged 0 stayed where the potentials put them, and those tagged 2 moved as one body. A threshold shift is the vacuum step of a blank, which is the same stack with a layer of HfO₂, less this stack's. The learned potential is poor for open 4f shells, so it melted Y in place of Dy, and only the DFT relaxation tells the two apart. There Dy is trivalent, with its 4f electrons held in the core, so their levels are left out of the gap. The learned potential is poor for open 4f shells, so it melted Y in place of Gd, and only the DFT relaxation tells the two apart. There Gd is trivalent, with its 4f electrons held in the core, so their levels are left out of the gap. Our DFT code has no PAW file of Eu, Gd or Yb with 4f in the core, so VASP calculated these cells. The undoped ones are our DFT code's.", "check_against_measurements": "This method missed its check: for six elements, differences between mean shifts were 0.32 V off, where 0.25 was allowed and predicting no change gives 0.44. That supports a large change's direction, and not its size. The other quantities are unchecked. Measured with Dy alone, in other stacks: about −0.25 V from a 1 nm cap, of which an unknown share reached the interface (Van Elshocht et al., Journal of Vacuum Science and Technology B 27, 209, 2009). Measured with Gd alone, in other stacks: about −0.35 V from a cap of unknown dose, though +0.11 V without the gate's silicon overlayer (Caraveo-Frescas et al., Applied Physics Letters, 2012).", "limits": "There is no silicon channel, gate metal or fixed charge, and the layer was put at the interface by hand. The potentials have no explicit long-range electrostatics. PET-MAD's energies favour large dipoles more than r²SCAN's do, so it probably exaggerates differences between layers. The slab's free faces can set its gap. The melt's height is fixed by an assumed volume for each oxide, which the added thickness mostly repeats.", "note": "This is one small glass. Its step scatters from glass to glass by 0.6 to 1.2 V, depending on the layer, so only the mean of many is a prediction. A state's shares are of its weight inside VASP's PAW spheres, and another division would give other shares.", "caution": "Some of these results are doubtful; see the notes after them.", "zero_of_the_shifts": "The blank only adds HfO₂ to HfO₂, which should shift nothing, yet its vacuum step lies 0.26 ± 0.05 V from that of the stack with no layer, for an unknown cause. So the zero of these shifts is unsure by about that much, and those from the blank were mostly more negative than the measured ones.", "threshold_shift_of_all_cells_V": {"mean": -0.451, "standard_error": 0.075, "cells": 128, "mean_from_the_stack_with_no_layer": -0.186}, "r2SCAN": {"vacuum_step_hafnia_less_silica_eV": -0.403, "slab_gap_eV": 4.256, "highest_filled_state_shares": {"Si": 0.0, "O": 0.95, "Hf": 0.05, "Dy": 0.0, "Gd": 0.0}, "lowest_empty_state_shares": {"Si": 0.01, "O": 0.22, "Hf": 0.67, "Dy": 0.08, "Gd": 0.03}, "threshold_shift_V": -1.141, "largest_force_left_eV_per_angstrom": 0.369, "dopants": {"Dy": {"effective_coordination_number": 5.72, "oxygen_bond_angstrom": 2.281, "share_of_its_oxygens_on_Si": 0.28, "share_of_its_oxygens_on_Hf": 0.6}, "Gd": {"effective_coordination_number": 5.42, "oxygen_bond_angstrom": 2.301, "share_of_its_oxygens_on_Si": 0.7, "share_of_its_oxygens_on_Hf": 0.2}}, "Si_O_Si_bridges": 43, "oxygens_on_one_Si": 10, "O_O_bonds": 0}, "structure_from_the_learned_potentials": {"cell_angstrom": [10.5, 10.5, 29.0], "elements": "Si O Si Si Si O O O O Si O O Si O O O O O Si O O Si O O Si Si O Si O Si O O O O Si O O Si O Si O O O Si Si O Si Si Si O Si O O O Si O O O O O O O O Si O O O O O Si O O Hf O Hf O O O O O O Hf O O O Hf Hf O Hf O O Hf Hf Hf O O Hf O Hf O O Hf Hf Hf O Hf O O O Hf O O Hf Hf Hf O O O O O O Hf O O Hf O O O O O O O O O O Hf O O Hf Hf O O O O O O O Dy O O Dy O O Dy O Dy Gd Dy O O Gd O O Dy", "tags": "00001001110001000001110011011001110110111000011011000011100110111100100022121212221221212222211121112112212222112212212112211122222111111211111111111111111111111111", "positions_angstrom": [[8.664, 9.329, 6.182], [10.185, 8.838, 6.121], [7.684, 6.596, 6.035], [7.259, 2.282, 8.461], [8.19, 8.56, 11.446], [2.057, 10.131, 6.103], [5.978, 1.662, 7.667], [3.556, 4.943, 12.713], [4.562, 9.892, 12.854], [2.798, 2.383, 9.031], [9.453, 3.037, 5.188], [3.985, 9.291, 7.578], [4.941, 5.082, 6.208], [10.463, 1.2, 10.334], [10.035, 4.465, 7.437], [1.264, 8.725, 8.167], [8.048, 9.364, 7.702], [1.68, 3.224, 8.234], [7.469, 8.053, 8.502], [8.647, 1.928, 12.176], [3.238, 7.673, 9.431], [1.404, 0.766, 11.001], [6.226, 5.941, 5.692], [8.746, 0.332, 5.572], [5.237, 4.402, 9.173], [4.817, 5.736, 12.151], [8.416, 2.32, 7.346], [8.939, 1.059, 10.857], [4.145, 3.241, 9.252], [5.539, 1.998, 6.121], [4.389, 0.881, 5.851], [1.337, 8.147, 13.196], [0.805, 7.652, 10.578], [7.804, 1.499, 9.762], [3.386, 0.126, 6.892], [2.411, 1.938, 10.525], [0.562, 4.82, 9.928], [2.026, 5.938, 6.056], [8.789, 10.007, 11.173], [5.186, 8.842, 11.83], [6.736, 3.701, 9.117], [6.88, 1.986, 5.199], [7.811, 8.13, 5.434], [4.512, 8.522, 8.879], [0.859, 4.606, 8.351], [8.947, 4.63, 11.488], [0.042, 4.593, 11.47], [1.22, 8.806, 6.545], [0.379, 7.412, 12.115], [5.337, 5.126, 10.644], [9.922, 4.499, 5.808], [8.8, 5.603, 5.413], [1.813, 5.718, 7.656], [5.887, 7.891, 8.361], [1.311, 7.882, 14.82], [0.732, 3.43, 12.354], [4.587, 7.326, 11.994], [4.932, 5.23, 7.812], [3.539, 5.602, 5.59], [2.003, 9.895, 10.366], [1.336, 0.62, 12.6], [0.9, 5.006, 5.292], [5.016, 9.303, 10.254], [1.821, 8.47, 9.639], [7.963, 7.872, 10.005], [9.306, 7.761, 12.296], [4.967, 3.49, 5.897], [1.839, 7.519, 5.802], [6.787, 8.698, 12.218], [8.409, 1.913, 5.774], [7.998, 6.759, 7.65], [3.024, 1.074, 8.136], [6.2, 5.307, 22.286], [7.311, 3.557, 21.996], [4.509, 10.491, 19.663], [10.033, 0.054, 21.798], [3.166, 0.473, 18.24], [7.642, 1.808, 23.81], [3.461, 8.76, 19.744], [4.833, 1.804, 23.762], [10.032, 3.55, 21.794], [3.535, 0.054, 23.385], [3.699, 5.39, 18.962], [2.063, 0.053, 21.993], [7.313, 0.059, 21.996], [7.206, 8.954, 18.474], [0.948, 1.804, 22.275], [6.027, 5.409, 20.077], [0.95, 8.804, 22.277], [2.391, 8.805, 23.807], [2.39, 1.807, 23.801], [8.788, 3.554, 23.383], [0.95, 5.303, 22.276], [0.994, 3.478, 19.26], [2.085, 9.174, 15.471], [10.102, 2.33, 18.215], [6.2, 8.808, 22.284], [7.693, 9.335, 16.539], [10.48, 6.902, 19.475], [0.959, 5.293, 20.196], [4.784, 0.057, 21.802], [4.665, 7.137, 19.425], [2.699, 5.799, 17.126], [8.787, 0.056, 23.384], [7.644, 5.305, 23.812], [9.54, 9.602, 16.036], [10.085, 1.805, 23.754], [4.834, 5.306, 23.76], [2.062, 7.054, 21.994], [6.197, 1.807, 22.285], [7.741, 2.088, 16.616], [6.243, 7.168, 18.121], [3.536, 7.053, 23.386], [3.533, 3.554, 23.385], [10.226, 0.237, 19.525], [10.03, 7.053, 21.794], [4.834, 8.804, 23.757], [3.794, 4.516, 15.839], [2.391, 5.304, 23.806], [0.888, 1.661, 20.228], [5.699, 1.799, 20.157], [8.79, 7.055, 23.385], [7.644, 8.811, 23.811], [5.285, 2.968, 17.836], [4.69, 3.696, 19.648], [2.952, 2.9, 19.332], [4.782, 7.055, 21.801], [10.086, 5.302, 23.751], [4.782, 3.554, 21.802], [2.063, 3.556, 21.989], [10.086, 8.8, 23.753], [1.178, 7.029, 17.922], [0.58, 8.881, 19.993], [5.979, 8.852, 20.132], [8.587, 7.492, 19.065], [7.565, 5.598, 18.584], [1.62, 4.059, 17.432], [7.312, 7.058, 22.001], [7.004, 1.831, 18.484], [9.199, 3.618, 16.934], [2.045, 2.189, 14.825], [7.675, 3.59, 18.994], [4.609, 1.099, 15.441], [7.488, 4.967, 16.663], [10.26, 7.956, 15.279], [3.762, 7.466, 17.509], [6.099, 5.356, 13.109], [3.318, 2.318, 16.862], [6.671, 2.833, 14.005], [9.598, 5.19, 18.358], [6.74, 0.933, 15.034], [0.147, 10.069, 17.631], [9.111, 0.415, 14.691], [10.382, 1.97, 13.789], [0.61, 5.841, 12.418], [5.918, 4.451, 15.199], [2.007, 4.407, 14.067], [2.228, 9.031, 17.869], [5.863, 0.023, 18.154], [10.069, 3.631, 15.204], [3.043, 0.26, 14.112], [1.934, 6.428, 15.215], [8.263, 0.21, 19.183], [7.2, 3.669, 11.986]]}, "structure_after_r2SCAN": {"cell_angstrom": [10.5, 10.5, 29.0], "elements": "Si O Si Si Si O O O O Si O O Si O O O O O Si O O Si O O Si Si O Si O Si O O O O Si O O Si O Si O O O Si Si O Si Si Si O Si O O O Si O O O O O O O O Si O O O O O Si O O Hf O Hf O O O O O O Hf O O O Hf Hf O Hf O O Hf Hf Hf O O Hf O Hf O O Hf Hf Hf O Hf O O O Hf O O Hf Hf Hf O O O O O O Hf O O Hf O O O O O O O O O O Hf O O Hf Hf O O O O O O O Dy O O Dy O O Dy O Dy Gd Dy O O Gd O O Dy", "tags": "00001001110001000001110011011001110110111000011011000011100110111100100022121212221221212222211121112112212222112212212112211122222111111211111111111111111111111111", "positions_angstrom": [[8.664, 9.329, 6.182], [10.185, 8.838, 6.121], [7.684, 6.596, 6.035], [7.259, 2.282, 8.461], [8.195, 8.598, 11.437], [2.057, 10.131, 6.103], [5.978, 1.662, 7.667], [3.347, 4.996, 12.413], [4.774, 10.044, 12.918], [2.799, 2.385, 9.029], [9.453, 3.037, 5.188], [3.985, 9.291, 7.578], [4.941, 5.082, 6.208], [10.434, 1.101, 10.106], [10.035, 4.465, 7.437], [1.264, 8.725, 8.167], [8.048, 9.364, 7.702], [1.68, 3.224, 8.234], [7.469, 8.053, 8.502], [8.675, 2.07, 11.93], [3.247, 7.648, 9.418], [1.331, 0.734, 10.887], [6.226, 5.941, 5.692], [8.746, 0.332, 5.572], [5.219, 4.418, 9.176], [4.711, 5.754, 12.114], [8.416, 2.32, 7.346], [8.932, 1.058, 10.734], [4.142, 3.241, 9.274], [5.539, 1.998, 6.121], [4.389, 0.881, 5.851], [1.336, 8.237, 12.963], [0.726, 7.623, 10.445], [7.749, 1.36, 9.659], [3.386, 0.126, 6.892], [2.381, 1.907, 10.503], [0.499, 4.853, 9.882], [2.026, 5.938, 6.056], [8.784, 10.055, 11.23], [5.209, 8.874, 11.869], [6.72, 3.678, 9.158], [6.88, 1.986, 5.199], [7.811, 8.13, 5.434], [4.512, 8.522, 8.879], [0.859, 4.606, 8.351], [8.832, 4.796, 11.394], [-0.091, 4.636, 11.385], [1.22, 8.806, 6.545], [0.338, 7.418, 11.991], [5.317, 5.243, 10.576], [9.922, 4.499, 5.808], [8.8, 5.603, 5.413], [1.813, 5.718, 7.656], [5.887, 7.891, 8.361], [1.197, 8.005, 14.581], [0.591, 3.428, 12.188], [4.576, 7.385, 12.093], [4.932, 5.23, 7.812], [3.539, 5.602, 5.59], [2.026, 9.857, 10.36], [1.155, 0.621, 12.471], [0.9, 5.006, 5.292], [4.992, 9.292, 10.281], [1.827, 8.442, 9.619], [7.96, 7.922, 9.998], [9.286, 7.763, 12.25], [4.967, 3.49, 5.897], [1.839, 7.519, 5.802], [6.805, 8.706, 12.225], [8.409, 1.913, 5.774], [7.998, 6.759, 7.65], [3.024, 1.074, 8.136], [5.837, 5.446, 21.821], [6.949, 3.696, 21.53], [4.199, 10.615, 19.234], [9.67, 0.194, 21.333], [2.842, 0.587, 17.848], [7.28, 1.947, 23.344], [3.144, 8.906, 19.398], [4.471, 1.944, 23.296], [9.669, 3.689, 21.328], [3.173, 0.194, 22.919], [3.343, 5.526, 18.655], [1.701, 0.193, 21.527], [6.951, 0.199, 21.531], [6.838, 9.054, 18.021], [0.586, 1.944, 21.81], [5.691, 5.514, 19.646], [0.587, 8.944, 21.812], [2.029, 8.945, 23.342], [2.028, 1.946, 23.336], [8.425, 3.694, 22.917], [0.587, 5.442, 21.811], [0.596, 3.612, 18.873], [1.936, 9.292, 15.256], [9.693, 2.422, 17.843], [5.838, 8.948, 21.819], [7.33, 9.371, 16.08], [10.1, 7.025, 19.055], [0.597, 5.428, 19.762], [4.421, 0.197, 21.336], [4.326, 7.277, 19.048], [2.398, 5.901, 16.834], [8.424, 0.196, 22.919], [7.282, 5.445, 23.346], [9.216, 9.584, 15.688], [9.723, 1.945, 23.289], [4.472, 5.445, 23.295], [1.7, 7.194, 21.528], [5.835, 1.947, 21.82], [7.28, 2.275, 16.126], [5.888, 7.28, 17.733], [3.174, 7.193, 22.92], [3.171, 3.694, 22.919], [9.844, 0.404, 19.081], [9.668, 7.193, 21.329], [4.471, 8.944, 23.292], [3.453, 4.545, 15.589], [2.028, 5.444, 23.341], [0.554, 1.784, 19.784], [5.352, 1.923, 19.692], [8.427, 7.194, 22.92], [7.281, 8.95, 23.346], [4.946, 3.14, 17.41], [4.342, 3.826, 19.233], [2.598, 3.052, 18.89], [4.42, 7.194, 21.336], [9.723, 5.442, 23.286], [4.42, 3.694, 21.337], [1.7, 3.696, 21.524], [9.723, 8.939, 23.288], [0.838, 7.12, 17.553], [0.213, 9.025, 19.533], [5.649, 8.993, 19.692], [8.249, 7.634, 18.554], [7.202, 5.708, 18.143], [1.206, 4.2, 17.065], [6.949, 7.198, 21.536], [6.654, 1.94, 18.016], [8.833, 3.748, 16.571], [1.759, 2.2, 14.651], [7.333, 3.68, 18.559], [4.447, 1.533, 15.097], [7.144, 5.035, 16.287], [10.126, 8.032, 14.958], [3.406, 7.592, 17.208], [5.883, 5.188, 13.094], [2.894, 2.463, 16.592], [6.467, 2.603, 13.523], [9.229, 5.3, 17.989], [6.44, 0.752, 14.505], [-0.203, 10.208, 17.212], [8.854, 0.434, 14.396], [10.192, 2.01, 13.642], [0.546, 5.858, 12.33], [5.603, 3.888, 15.121], [1.849, 4.48, 13.871], [1.853, 9.136, 17.614], [5.523, 0.136, 17.692], [9.743, 3.727, 14.877], [2.9, 0.356, 13.928], [1.79, 6.548, 14.943], [7.901, 0.321, 18.697], [7.097, 3.733, 11.828]]}, "notes_on_the_results": {"known_limit": "Where our DFT code holds a lanthanide's 4f shell in the core, it uses pslibrary's PAW files with an added f projector. That projector was set by agreement with VASP, so a repeat in VASP isn't wholly independent. "}, "run_times": ["melt and quench of 2 cells with the learned potential PET-MAD, 64 runs (164 atoms): 3,601 to 6,739 s each on 4 vCPUs (AMD EPYC).", "r²SCAN relaxation in VASP, 128 runs (164 atoms): 1,107 to 6,938 s each on 16 vCPUs (AMD EPYC, Intel Xeon).", "HSE06 single point in VASP, 4 runs (164 atoms): 1,391 to 2,169 s each on 16 vCPUs (AMD EPYC, Intel Xeon)."]}